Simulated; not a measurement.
{"series": "Substitutional Co at the 90° Shockley partial (single period) in diamond-cubic elements", "what_changes": "the host", "about": "These values are gathered from the members' own records, and the series may have further members that aren't given here. A pair of members is compared in the methods that have both. The methods disagree on it if two put it in opposite orders, each by more than any stated margin, and it's otherwise too close to tell if one is within that margin. Signs are counted likewise. A percentage is null where the mean size is within the margin. Agreement between methods doesn't show that they're right.", "quantities": [{"quantity": "the binding energy at the best place found, with the Fermi level at mid-gap unless a note says otherwise, in eV (positive for attraction)", "methods_and_checks": ["Plane-wave PAW DFT, on periodic arrays of dislocations 1 to 4 nm apart. r²SCAN relaxed the structures, and the other methods are single points. This kind of calculation missed its small check against measurements. In Si, r²SCAN binds neutral O 44% and neutral B 90% more strongly than measured, and neutral Au 53% more weakly, though measurements average over sites. A weaker check of sites, mostly against images of nitride alloys, passed with 9 of 10: in eight cases in GaN, AlN and diamond (four from one experiment) r²SCAN puts the solute on the observed side of the core, as its size alone would, and in GaN it picks the dislocation that gathers more Al, but not the one that gathers more Mg. Binding energies in other hosts, and the charge levels, are unchecked."], "members": [{"member": "Si", "note": "Its charge is 0 at the core and −1 in the perfect crystal. Its record lists doubts.", "r²SCAN": 1.19, "HSE06": 1.47, "dielectric-dependent r²SCAN hybrid": 1.32}, {"member": "Ge", "note": "Its charge is −1 at the core and −2 in the perfect crystal. Its record lists doubts.", "r²SCAN": 0.83, "HSE06": 0.9, "dielectric-dependent r²SCAN hybrid": 0.86}], "agreement": {"margin": 0.03, "all methods": {"on_each_member's_sign": {"agree": 2, "disagree": 0}, "on_each_pair's_order": {"agree": 1, "disagree": 0}}, "HSE06 against r²SCAN": {"on_each_member's_sign": {"agree": 2, "disagree": 0}, "on_each_pair's_order": {"agree": 1, "disagree": 0}, "mean_difference": 0.175, "mean_absolute_difference_as_percent_of_the_mean_size": 17.3, "mean_absolute_difference_in_changes_between_members_as_percent_of_their_mean_size": 58.3}, "dielectric-dependent r²SCAN hybrid against r²SCAN": {"on_each_member's_sign": {"agree": 2, "disagree": 0}, "on_each_pair's_order": {"agree": 1, "disagree": 0}, "mean_difference": 0.08, "mean_absolute_difference_as_percent_of_the_mean_size": 7.9, "mean_absolute_difference_in_changes_between_members_as_percent_of_their_mean_size": 27.8}}}]}